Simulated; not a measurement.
{"formula": "SrZn5Ga7", "space_group": "Imm2", "property": "relaxed structure and formation energy", "method": {"name": "r²SCAN", "program": "dft", "known_error": "On alloys and other crystals with few anions or none in our tests, it missed measured formation enthalpies by 0.05 eV per atom and volumes by 1.5% on average. Its competing phases and elements may have used any of our builds. Put on one zero, their energies agreed within 0.13 meV per atom in nine of ten, but about one magnetic run in fifty ended in another state."}, "notes": ["A learned potential took the relaxation's first steps, and DFT finished it. No distortion of lower symmetry was looked for, except any that an order of spins or orbitals brings, so the crystal may be unstable against one.", "The hull is built from a list of measured and predicted phases of these elements, in the same method. Most of those were relaxed by a learned potential and then loosely by DFT, which in a few left the potential's cell as it was.", "The states at the Fermi level are averaged over about 0.1 eV.", "A label such as Zn1 counts that element's sites, in the structure's order.", "The formation energy is relative to fcc Sr (ferromagnetic in r²SCAN, unlike the real metal; the moments lower that metal by about 8 meV per Sr atom), hcp Zn and α-Ga.", "Our list of phases has no other structure of this formula, so none was compared."], "structure": {"cell": {"a": 5.557, "b": 9.057, "c": 9.08}, "sites": [["Sr", "2a", 0, 0, 0], ["Zn", "2b", 0, 0.5, 0.2775], ["Zn", "8e", 0.2508, 0.2468, 0.7489], ["Ga", "2a", 0, 0, 0.3542], ["Ga", "2a", 0, 0, 0.6459], ["Ga", "2b", 0, 0.5, 0.7189], ["Ga", "4d", 0, 0.2873, 0.4978], ["Ga", "4d", 0, 0.3539, 0.9992]], "relaxed_in": "r²SCAN", "before_relaxation": {"source": "a calculated one from the Alexandria database", "space_group": "Imm2", "cell": {"a": 5.339, "b": 9.586, "c": 9.375}, "sites": [["Sr", "2a", 0, 0, 0], ["Zn", "2b", 0, 0.5, 0.2778], ["Zn", "8e", 0.2499, 0.246, 0.7495], ["Ga", "2a", 0, 0, 0.3554], ["Ga", "2a", 0, 0, 0.6462], ["Ga", "2b", 0, 0.5, 0.7155], ["Ga", "4d", 0, 0.291, 0.4985], ["Ga", "4d", 0, 0.3538, 0.9988]]}}, "values": {"formation_energy_eV_per_atom": -0.083, "energy_above_hull_meV_per_atom": 119, "cohesive_energy_eV_per_atom": 2.32, "band_gap_eV": 0.0, "states_at_fermi_level_per_eV_per_atom": 0.3, "unenhanced_sommerfeld_coefficient_mJ_per_K2_per_mol_of_atoms": 0.7, "density_g_per_cm3": 6.56, "volume_Å3_per_atom": 17.58, "magnetic_order": "none", "dimensions_of_bonding": 3, "is_polar": true, "nearest_neighbours_Å": {"Zn–Zn": 2.64, "Ga–Ga": 2.65, "Zn–Ga": 2.67, "Sr–Ga": 3.21}, "neighbours": {"Sr": "10 Ga at 3.21 to 3.42 Å and 10 Zn (2 at 3.44, 4 at 3.48 and 4 at 3.50 Å)", "Zn1": "4 Zn at 2.64 Å, 6 Ga (2 at 2.78, 2 at 2.85 and 2 at 3.02 Å) and 2 Sr at 3.44 Å [distorted icosahedron]", "Zn2": "3 Zn (1 at 2.64, 1 at 2.77 and 1 at 2.79 Å), 7 Ga at 2.67 to 2.84 Å and 2 Sr at 3.48 and 3.50 Å [icosahedron]", "Ga1": "5 Ga (1 at 2.65, 2 at 2.91 and 2 at 3.04 Å), 4 Zn at 2.84 Å and 1 Sr at 3.22 Å", "Ga2": "3 Ga (1 at 2.65 and 2 at 2.93 Å), 6 Zn (4 at 2.80 and 2 at 3.02 Å) and 1 Sr at 3.21 Å", "Ga3": "4 Zn at 2.70 Å, 6 Ga (2 at 2.78, 2 at 2.87 and 2 at 3.04 Å) and 2 Sr at 3.42 Å [distorted icosahedron]", "Ga4": "5 Zn (2 at 2.67, 2 at 2.70 and 1 at 2.78 Å), 5 Ga at 2.78 to 3.06 Å and 2 Sr at 3.38 Å", "Ga5": "4 Ga (1 at 2.65, 1 at 2.87 and 2 at 3.06 Å), 5 Zn (2 at 2.81, 2 at 2.84 and 1 at 2.85 Å) and 1 Sr at 3.21 Å"}, "lowest_mixture_of_other_formulas": [{"formula": "Sr4Zn51", "space_group": "R-3", "share_of_atoms": 0.415, "formation_energy_eV_per_atom": -0.219, "structure_is_from": "the Materials Project"}, {"formula": "Ga", "share_of_atoms": 0.351}, {"formula": "SrGa4", "space_group": "I4/mmm", "share_of_atoms": 0.234, "formation_energy_eV_per_atom": -0.479, "structure_is_from": "the Materials Project"}], "energy_above_that_mixture_meV_per_atom": 119}, "notes_on_the_results": {"notes": ["No lower state came from starting with parallel spins."]}, "run_times": {"relaxation_and_ground_state": ["The learned potential PET-MAD, first guess at the structure, which DFT may not use (13 atoms): 10 s on 4 vCPUs (AMD EPYC).", "r²SCAN single point, 4 runs (13 atoms): from 16 s (160 k-points, light settings) to 44 s (45 k-points, spin-polarised) on 4 vCPUs (Intel Xeon), summing to 2.2 min.", "r²SCAN single point (13 atoms, 384 k-points): 9 s on 16 vCPUs (AMD EPYC).", "r²SCAN relaxation, 2 runs (13 atoms): 16 s (384 k-points, 5 steps) and 28 s (160 k-points, 10 steps) on 16 vCPUs.", "r²SCAN single point with band energies (13 atoms, 180 k-points, bands at 195 k-points): 38 s on 16 vCPUs (Intel Xeon).", "Together these used 34 vCPU-minutes."]}}